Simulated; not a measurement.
{"formula": "SrNb(PO4)2", "space_group": "C2/m", "property": "lattice thermal conductivity", "of": {"temperature_K": 300}, "method": {"name": "harmonic phonons by finite displacements in r²SCAN", "program": "Our DFT code for the forces and phonopy 4.13 for the interpolation, with our own scripts for the force constants and sums", "known_error": "In our tests of r²SCAN, 11 of 136 crystals with a measured structure had an imaginary mode, and in 7 crystals whose lowest mode was at 20i to 73i cm⁻¹, VASP's lay within 9 cm⁻¹ of it."}, "notes": ["Its magnetic state has less symmetry than its space group, as has any distortion that comes with it, which can split modes, and where it makes two kinds of one named point, the softer is listed.", "Wavevectors q are in the reciprocal axes of the conventional cell.", "The remaining notes are on the crystal's structure and ground state.", "r²SCAN can choose the wrong magnetic order, or give one to a crystal that really has none."], "caution": "Some of these results are doubtful; see the notes after them.", "structure": {"cell": {"a": 8.212, "b": 5.306, "c": 7.539, "beta": 93.9}, "sites": [["Sr", "2a", 0, 0, 0], ["Nb", "2c", 0, 0, 0.5], ["P", "4i", 0.3657, 0, 0.7266], ["O", "4i", 0.2338, 0, 0.5688], ["O", "4i", 0.2976, 0, 0.9067], ["O", "8j", 0.0306, 0.2596, 0.2952]], "relaxed_in": "r²SCAN", "starting_structure": "a calculated one from the Alexandria database"}, "values": {"conductivity_W_per_m_K": null}, "ground_state": {"method": "r²SCAN", "program": "our DFT code", "energy_above_hull_meV_per_atom": 33, "magnetic_order": "antiferromagnetic"}, "notes_on_the_results": {"notes": ["No conductivity was calculated, since the Boltzmann equation needs every phonon to be real.", "There are imaginary modes at 6 of the 8 wavevectors that were calculated. The lowest calculated mode is 53i cm⁻¹ at q = (1, 0, 1/2). It has 67% of its kinetic energy on Sr and 31% on O, and moves the atoms mostly along b. Sr moves furthest. So the crystal would distort at 0 K, unless zero-point motion prevents it. Heat can make such a structure stable, which harmonic phonons can't show.", "The remaining notes are on the crystal's structure and ground state.", "Without a U, the gap in r²SCAN of a compound with moments on an open d shell can be several times too narrow."]}, "run_times": {"this_property": ["Our DFT code, r²SCAN single point, 178 runs (spin-polarised): from 28 s (24 atoms, 192 k-points) to 2.7 min (48 atoms, 96 k-points) on 16 vCPUs, summing to 3.7 h.", "Our DFT code, PBEsol+U single point, 3 runs (24 atoms, spin-polarised): from 9 s (36 k-points) to 22 s (128 k-points) on 16 vCPUs (AMD EPYC), summing to 40 s.", "Our DFT code, PBEsol+U single point, 2 runs (24 atoms, 16 k-points, spin-polarised, light settings): 11 s each on 4 vCPUs (AMD EPYC).", "Our DFT code, PBEsol+U search for the lowest filling of the orbitals, 2 runs (24 atoms, 12 k-points, spin-polarised, light settings): 8 to 37 s each on 4 vCPUs (AMD EPYC).", "Our DFT code, PBEsol+U relaxation (24 atoms, 36 k-points, spin-polarised, 8 steps): 22 s on 16 vCPUs (AMD EPYC).", "Our DFT code, PBEsol+U single point with band energies, 3 runs (24 atoms, 128 k-points, spin-polarised): from 24 s (bands at 15 k-points) to 47 s (bands at 146 k-points) on 16 vCPUs (AMD EPYC), summing to 97 s.", "Our DFT code, PBEsol+U DFPT permittivity and Born charges with their ground state (24 atoms, 54 k-points, further k-points of its own for the field's response, spin-polarised): 39 s on 16 vCPUs (AMD EPYC).", "phonopy, phonon spectrum and thermal properties from given force constants (12 atoms): 6 s on 4 vCPUs (AMD EPYC).", "phonopy, phonon density of states from given force constants (12 atoms): 3 s on 4 vCPUs (AMD EPYC).", "Together these used 60 vCPU-hours."]}}